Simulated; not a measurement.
{"formula": "Ge(SeO3)2", "space_group": "Pa-3", "property": "band gap", "method": {"name": "HSE06, without phonons or spin–orbit coupling, but for the values that name the coupling", "program": "dft"}, "notes": ["HSE06's band edges were sought on its k-mesh, at points where the ground state's bands lie at or near their edges, and where its own levels pointed to a narrower gap. So a place that symmetry doesn't fix is usually taken from those bands, and is only rough.", "Coordinates of k are in the reciprocal axes of the conventional cell."], "caution": "The crystal's structure or ground state is in some doubt; see the notes after the results.", "values": {"band_gap_eV": 5.09, "gap_type": "indirect", "valence_top_at": "near k = (0.33, 0.33, 0.33)", "conduction_bottom_at": "Γ", "least_direct_gap_eV": 5.19, "least_direct_gap_at": "Γ", "band_gap_with_spin_orbit_eV": 5.08}, "measured": ["Measured on Ge(SeO3)2 (P21/c): band gap 5.27 eV (powder, optical diffuse reflectance)."], "structure": {"cell": {"a": 7.799}, "sites": [["Ge", "4a", 0, 0, 0], ["Se", "8c", 0.3297, 0.3297, 0.3297], ["O", "24d", 0.0279, 0.7384, 0.4699]], "relaxed_in": "r²SCAN", "starting_structure": "a calculated one from the Materials Project"}, "ground_state": {"method": "r²SCAN", "program": "dft", "energy_above_hull_meV_per_atom": 5, "band_gap_eV": 3.97, "magnetic_order": "none"}, "notes_on_the_results": {"notes": ["The gap with spin–orbit coupling is HSE06's, less the 0.01 eV that the coupling takes from the gap in r²SCAN on this structure.", "The remaining notes are on the crystal's structure and ground state.", "The crystal lies 5 meV per atom above another structure of this formula, one from the Materials Project in space group P2_1/c."], "on_the_method": {"known_error": "In our tests on crystals other than halides to which it gave 4 to 6 eV, HSE06 missed 14 measured band gaps by 0.4 eV on average, nearly always too narrow, and 28 edges of absorption by as much, either way."}}, "run_times": {"this_property": ["HSE06 single point with band energies (36 atoms, 3×3×3 k-mesh, bands at 4 k-points): 64 s on 16 vCPUs (AMD EPYC).", "r²SCAN+SOC single point with band energies (36 atoms, 3×3×3 k-mesh, with a search for the band edges over many further k-points): 18 s on 16 vCPUs (AMD EPYC).", "Together these used 22 vCPU-minutes.", "Of these, the runs added for a study of the band edges with spin–orbit coupling (methods run: r²SCAN+SOC) used 4.8 vCPU-minutes.", "A calculation may also rest on runs that weren't added for it."]}}